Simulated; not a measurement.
{"what": "The least recoil energy that knocks HfBr off a surface, as in sputtering and in the ion step of plasma atomic layer etching", "surface": "bare amorphous HfO₂, then modified (O replaced by 2 Br: 1 in the cell, or 0.8 per nm²)", "kick": "It's given to the group HfBr, led by its Hf, with ligands that it shared with its neighbours, along the outward normal. All its atoms get the same velocity, whereas a real collision usually hits one. Of a recoil of the Hf alone, only 69% would be the motion of the group as a whole, so its threshold could be quite different.", "series": "Other records change the material, its ending, the modifier, its coverage, the kicked atoms or the angle.", "method": "Born–Oppenheimer molecular dynamics in plane-wave PAW DFT, with r²SCAN in VASP, a cutoff of 400 eV and no dipole correction. It has Γ alone, Gaussian smearing of 0.08 eV, whose free energy it follows, and the PAW files Br, H, Hf_pv and O.", "search": "The kicked atoms are given one common velocity, and the rest start still, at 0 K. Velocity Verlet moves them on VASP's forces, with no thermostat and a time step that keeps each move under about 0.1 Å. As bonds stretch, the electrons are solved again from spin-polarised starts, and a lower state is taken. A trial near the threshold then goes back to about where that state became the lower. The energy that it still gains is added to the outward motion of the kicked atoms and their ligands. A trial ends once the leading atom has turned back, or has come clear, with whatever it carries, by 2.5 Å more than the covalent radii's sum and at least 4 Å, or by 0.8 Å less once it's over the whole slab and pulled by under 0.2 eV/Å. One that does neither in 1.6 ps or 700 steps, or that nears the slab's next image, counts as not leaving. One that is clear counts as leaving if it has energy to spare. That is its kinetic energy along the normal, less the binding that remains and the numerical drift of the total energy, of which a hot molecule, or one with atoms that weren't kicked, is charged only its rise's share. The binding comes from the slab and the fragment calculated apart, each neutral and as it stands. Kicks are tried until one that takes it off and one that doesn't lie within 6%. That assumes that a stronger kick never does less, which can fail where the atom runs into others or can take them with it. Where that seemed likely, a weaker kick was tried too.", "limits": "This is one site and one direction, and counts only the first flight. What leaves is taken to be neutral, and the electrons stay in their lowest state that was found. Their total spin is free to change, which a real flight may be too quick for, and would then cost more. There are no vibrations, which would spread the threshold, and no spin–orbit coupling, which would lower it for a heavy open-shell atom. It isn't the ion energy at which sputtering begins, since an ion passes on only part of its energy, and that has to be turned outwards.", "check_against_measurements": "Three thresholds in r²SCAN were checked against electron-beam damage. A threshold's largest part is the energy to free an atom, which was checked by 24 elements' cohesive energies, without zero-point or spin–orbit terms. In r²SCAN those are a mean of 0.36 eV (6%) off, and the differences between elements 0.51 eV (25%), of which 94% have the right sign. The three thresholds meet the marks that were set beforehand, and those differences miss theirs, of 20%. Neither check has a surface of this sort, so it's unchecked.", "slab": "Hf₂₈Br₂H₆O₅₈, over 119 Å². The slab was cut from a glass that the learned potential PET-MAD-S 1.6 quenched from the melt, and that r²SCAN+rVV10 relaxed to zero stress. Its lower part is held, and carries three split water molecules. That potential placed the water, and annealed the slab, and r²SCAN+rVV10 then chose among several forms. Of the surface before its modification: This is one patch of 1.2 nm² of one glass, whose sites differ from each other and from other patches'. The modified layer is the lowest, in r²SCAN+rVV10 in our DFT code, of those that learned potentials proposed after 5,145 trial structures. A plasma leaves a layer that is less ordered, and often thicker. Its lattice is r²SCAN+rVV10's, from our DFT code. Its free atoms were relaxed in r²SCAN in VASP, to a largest force of 0.04 eV/Å.", "threshold_in_r²SCAN": {"eV": 20.5, "between_eV": [19.69, 20.77], "found": "where the spare energy vanishes, by interpolation", "the_Hf_leaves_just_above_it_as": "HfBrO₂", "note": "After a kick of 19.69 eV, HfBrO₂ comes clear, but too slowly along the normal to get away. It then still has 1.0 eV of sideways motion, and wasn't followed further, so it might bounce off, and a kick under this threshold remove it in the end."}, "doubts": ["Some of these results are doubtful; see the notes after them."], "the_kicked_atoms": {"about": "In r²SCAN, before the kick. Bonds are judged by distance, up to 1.25 times the covalent radii's sum, but none is counted between a compound's cations, and only one for an H on a non-metal. Bader's charges scatter by about 0.1 e between like atoms.", "kicked_mass_Da": 258.4, "depth_of_the_Hf_under_the_highest_atom_Å": 1.65, "bonds_to_the_rest_Å": {"Hf–O": [1.98, 1.99, 2.05, 2.05, 2.43], "Br–Hf": [2.8]}, "bonds_within_the_group_Å": {"Hf–Br": [2.7]}, "in_the_way": "Going straight, a kicked Hf would pass 1.76 Å from O 80. They're 1.99 Å apart at rest, and their covalent radii sum to 2.41. That atom is carried off too.", "Bader_charges_e": {"the_kicked_Hf": 2.53, "the_whole_group": 1.89, "mean_of_the_atoms_that_hold_it": {"Hf": 2.61, "O": -1.27}}, "the_slab's_gap_on_these_k_points_eV": 4.11}, "frozen_removal_energy": {"about": "The energy to take the kicked atoms far away with every atom frozen, theirs and the slab's, as single points on the r²SCAN structure. The slab and the free atoms are each neutral, and each the lowest that a few starting spins led to. The other methods start from r²SCAN's electronic states, and only rVV10 has long-range dispersion. Nothing relaxes, so it's more than a desorption energy.", "eV": {"r²SCAN": 20.48, "r²SCAN+rVV10": 20.91, "PBEsol": 20.59, "RPBE": 18.13, "HSE06": 20.26}, "the_methods": "agree that it costs energy", "spread_eV": 2.78, "spread_%_of_r²SCAN's": 13.6, "moments_in_r²SCAN_μB": {"free HfBr": 1, "the slab that is left": 3.0}}, "trials_in_r²SCAN": [{"kick_eV": 19.69, "outcome": "HfBrO₂ comes clear, but would fall back", "after_fs": 359, "steps_calculated": 127, "highest_rise_of_the_group's_centre_Å": 5.94, "kinetic_energy_along_the_normal_eV": 0.6, "binding_that_remains_eV": 1.55, "spare_eV": -1.16, "gained_by_changes_of_spin_state_eV": 0.01, "drift_of_the_total_energy_%_of_the_kick": 2.1}, {"kick_eV": 20.77, "outcome": "HfBrO₂ leaves", "after_fs": 306, "steps_calculated": 112, "highest_rise_of_the_group's_centre_Å": 6.19, "kinetic_energy_along_the_normal_eV": 1.78, "binding_that_remains_eV": 1.04, "spare_eV": 0.44, "drift_of_the_total_energy_%_of_the_kick": 2.4}, {"kick_eV": 21.35, "outcome": "HfBrO₂ leaves", "after_fs": 293, "steps_calculated": 109, "highest_rise_of_the_group's_centre_Å": 6.28, "kinetic_energy_along_the_normal_eV": 2.36, "binding_that_remains_eV": 1.01, "spare_eV": 1.1, "drift_of_the_total_energy_%_of_the_kick": 1.9}, {"kick_eV": 28.97, "outcome": "HfBrO₂ leaves", "after_fs": 194, "steps_calculated": 96, "highest_rise_of_the_group's_centre_Å": 6.45, "kinetic_energy_along_the_normal_eV": 10.79, "binding_that_remains_eV": 0.75, "spare_eV": 9.83, "gained_by_changes_of_spin_state_eV": 0.04, "drift_of_the_total_energy_%_of_the_kick": 1.0}], "the_slowest_flight_that_left": {"about": "In r²SCAN, after the kick of 20.77 eV. The rise, the kinetic energy and the pull are along the normal, for the centre of mass of the kicked atoms with any ligands that hung on them, less any that have broken away. Their moment is that within the PAW spheres, which hold only part of it.", "columns": ["fs", "rise_Å", "kinetic_energy_eV", "the_cell's_potential_energy_eV", "pull_back_eV_per_Å", "moment_μB"], "rows": [[14.45, 0.56, 18.69, 1.74, 5.33, 0.0], [28.78, 1.07, 16.07, 3.79, 4.86, 0.0], [43.64, 1.57, 13.77, 5.65, 4.31, 0.0], [58.91, 2.04, 12.08, 6.74, 2.9, 0.0], [76.95, 2.56, 9.92, 8.66, 5.89, 0.0], [95.16, 3.02, 7.12, 9.43, 5.64, 0.0], [119.21, 3.53, 5.34, 10.97, 2.7, 0.0], [145.34, 4.02, 4.58, 12.79, -1.49, 0.0], [172.34, 4.52, 3.77, 13.05, 4.89, 0.0], [205.34, 5.0, 2.12, 13.94, 4.58, 0.0], [249.28, 5.51, 1.8, 14.65, 0.12, 0.0], [291.28, 6.03, 1.68, 14.91, 3.47, 0.0]], "hardest_pull_eV_per_Å": 6.3, "at_a_rise_of_Å": 2.77, "as_HfBrO₂_comes_clear": {"angle_from_the_normal_deg": 35, "kinetic_energy_of_its_sideways_motion_eV": 0.86, "kinetic_energy_of_its_rotation_and_vibration_eV": 1.25, "kinetic_energy_of_the_slab_eV": 1.79, "largest_move_of_an_atom_of_the_slab_Å": 0.95}}, "tests_of_the_method": {"The frozen removal energy in r²SCAN on a shifted 2×2 mesh": {"eV": 20.47, "difference_eV": -0.01, "difference_%": -0.1}}, "structure": {"about": "In Å, with atoms counted from 0.", "cell": [[11.045, 0.0, 0.0], [-0.301, 10.819, 0.0], [0.0, 0.0, 25.8]], "symbols": ["O", "O", "O", "Hf", "Hf", "O", "O", "O", "Hf", "O", "Hf", "Hf", "O", "O", "O", "O", "O", "Hf", "O", "Hf", "Hf", "O", "O", "O", "O", "O", "O", "Hf", "O", "O", "Hf", "O", "Hf", "Hf", "O", "Hf", "O", "O", "O", "Hf", "O", "H", "H", "O", "H", "H", "O", "H", "H", "O", "Hf", "O", "O", "O", "O", "O", "Hf", "Hf", "O", "O", "Hf", "O", "O", "Hf", "O", "O", "O", "O", "Hf", "O", "Hf", "O", "Hf", "O", "O", "O", "O", "Hf", "O", "Hf", "O", "Hf", "Hf", "O", "O", "O", "O", "Hf", "O", "O", "O", "Hf", "Br", "Br"], "positions": [[4.261, 1.958, 4.916], [9.528, 8.735, 4.066], [10.165, 4.413, 4.75], [1.026, 4.792, 4.981], [-0.088, 9.996, 4.558], [4.146, 7.474, 2.655], [6.901, 8.256, 4.61], [1.971, 3.436, 3.627], [3.057, 7.979, 4.209], [5.046, 4.194, 6.951], [2.333, 1.742, 4.914], [5.618, 2.347, 6.356], [9.872, 0.572, 5.287], [7.57, 2.533, 5.751], [1.544, 9.102, 3.87], [0.983, 5.385, 6.872], [2.018, 6.307, 4.3], [8.725, 8.243, 5.782], [9.403, 6.454, 6.39], [8.717, 4.309, 6.109], [5.617, 9.168, 6.042], [10.53, 9.066, 6.431], [4.279, 2.08, 8.061], [5.564, 0.263, 6.567], [1.72, 0.124, 5.932], [3.958, 7.954, 6.117], [6.887, 7.56, 6.973], [8.797, 1.012, 6.78], [7.66, 9.826, 6.836], [9.74, 2.813, 7.216], [-0.152, 6.857, 7.828], [7.726, 4.499, 7.956], [0.732, 10.249, 7.7], [0.517, 3.438, 7.92], [1.548, 3.061, 6.13], [6.206, 5.764, 7.69], [1.466, 8.172, 7.661], [6.846, 1.814, 8.203], [5.192, 9.052, 8.168], [3.387, 7.977, 8.179], [6.962, 5.309, 5.578], [6.879, 6.044, 4.958], [6.892, 8.544, 3.691], [1.034, 0.885, 3.479], [0.503, 1.544, 3.021], [2.618, 3.776, 3.006], [4.565, 9.685, 4.312], [4.377, 10.627, 4.22], [3.936, 6.808, 2.0], [4.17, 6.147, 8.282], [4.023, 3.976, 8.755], [9.426, 8.072, 8.842], [9.926, 0.179, 8.29], [10.336, 5.047, 8.612], [5.786, 4.459, 9.593], [2.813, 10.193, 8.573], [5.124, 0.29, 8.657], [7.388, 8.723, 8.738], [0.964, 1.474, 8.354], [3.866, 2.852, 10.598], [7.486, 3.154, 9.601], [-0.053, 3.111, 10.181], [0.501, 6.818, 9.938], [5.073, 4.385, 11.726], [6.789, 6.903, 9.4], [0.474, 9.914, 9.708], [4.432, 0.224, 10.595], [6.659, 10.434, 9.587], [10.744, 1.04, 10.005], [8.434, 4.732, 10.651], [10.423, 5.141, 10.597], [8.742, 1.652, 10.382], [2.271, 10.064, 10.732], [2.052, 4.008, 9.12], [6.362, 2.704, 11.226], [7.956, 8.663, 10.938], [3.058, 8.13, 10.24], [10.293, 8.544, 10.794], [6.304, 5.824, 12.316], [7.631, 6.557, 11.171], [4.525, 3.078, 13.08], [7.697, 10.761, 11.248], [5.067, 1.406, 12.141], [1.569, 1.221, 11.057], [9.719, 10.442, 11.404], [6.699, 0.381, 12.597], [1.004, 4.908, 11.788], [1.952, 3.238, 10.987], [9.621, 6.778, 11.651], [3.446, 5.302, 10.98], [1.043, 8.598, 11.786], [2.108, 6.767, 11.441], [3.303, -0.214, 13.384], [3.072, 6.832, 13.788]], "held_atoms": [0, 1, 2, 3, 4, 5, 6, 7, 8, 9, 10, 11, 12, 13, 14, 15, 16, 17, 18, 19, 20, 21, 22, 23, 24, 25, 26, 27, 28, 29, 30, 31, 32, 33, 34, 35, 36, 37, 38, 39, 40, 41, 42, 43, 44, 45, 46, 47, 48], "kicked_atoms": [82, 92], "direction_of_the_kick": [0, 0, 1], "moves_of_over_0.2_Å_by_the_end_of_the_trial_at_20.77_eV": {"O 52": [0.19, -0.02, -0.19], "O 54": [-0.02, -0.46, 0.17], "Hf 57": [-0.05, -0.3, 0.12], "O 59": [-0.05, -0.17, 0.16], "Hf 60": [0.17, 0.04, -0.25], "Hf 63": [0.25, -0.92, 0.01], "O 64": [-0.02, -0.36, 0.06], "O 66": [0.06, -0.47, 0.17], "O 67": [0.1, -0.08, -0.21], "O 69": [-0.11, -0.22, 0.09], "Hf 70": [-0.17, 0.03, 0.11], "O 71": [0.13, -0.11, -0.47], "O 73": [0.01, 0.21, 0.05], "O 74": [0.26, -0.7, 0.2], "O 75": [-0.65, -0.29, -0.03], "O 76": [-0.14, -0.19, -0.06], "O 78": [-0.19, -0.6, 0.02], "Hf 79": [-0.33, -0.2, 0.19], "O 80": [1.2, -1.28, 3.3], "Hf 81": [-0.23, 0.22, -0.23], "Hf 82": [0.93, -0.19, 5.88], "O 83": [-0.01, -0.16, 0.13], "O 84": [-0.34, -0.1, -0.31], "O 85": [0.4, -0.39, 4.86], "O 86": [-0.18, -0.04, 0.08], "O 88": [-0.3, -0.04, 0.01], "O 89": [-0.02, -0.3, 0.3], "O 90": [-0.22, 0.09, 0.01], "Hf 91": [0.09, -0.26, 0.06], "Br 92": [3.46, 2.32, 6.88], "Br 93": [-0.29, 0.57, -0.01]}}, "notes_on_the_results": {"doubts": ["At 20.77 eV, HfBrO₂ came clear with no moment, though it has an odd number of electrons when neutral. So it's probably an ion there, and the binding that remains, 1.04 eV (5% of the kick), includes the cost of making it neutral. As an ion, it may leave after a weaker kick."]}, "run_times": ["r²SCAN relaxation in VASP (94 atoms): 1,098 s on 16 vCPUs (AMD EPYC).", "single point in VASP (r²SCAN), 8 runs (90 to 94 atoms): 144 to 1,578 s each on 16 vCPUs (AMD EPYC, Intel Xeon).", "single points of a free atom or molecule in VASP, in several spin states (r²SCAN), 5 runs (2 to 4 atoms): 104 to 384 s each on 16 vCPUs (AMD EPYC, Intel Xeon).", "a leg of a r²SCAN trajectory in VASP, 17 runs (94 atoms): 1,619 to 5,137 s each on 16 vCPUs (AMD EPYC, Intel Xeon).", "single points in VASP (r²SCAN, r²SCAN+rVV10, PBEsol, RPBE), 2 runs (92 to 94 atoms): 293 to 1,041 s each on 16 vCPUs (AMD EPYC, Intel Xeon).", "single points of a free atom or molecule in VASP, in several spin states (r²SCAN, r²SCAN+rVV10, PBEsol, RPBE) (2 atoms): 221 s on 16 vCPUs (AMD EPYC).", "r²SCAN single point in VASP, with Bader's charges by critic2 (94 atoms): 194 s on 16 vCPUs (AMD EPYC).", "single points in VASP (r²SCAN, HSE06), 2 runs (92 to 94 atoms): 1,149 to 3,245 s each on 16 vCPUs (AMD EPYC).", "single points of a free atom or molecule in VASP, in several spin states (r²SCAN, HSE06) (2 atoms): 207 s on 16 vCPUs (AMD EPYC)."]}